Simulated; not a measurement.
{"formula": "Sc12Co6Sb", "space_group": "Im-3", "property": "magnetic moments under pressure", "method": {"name": "r²SCAN, from cells of slightly less and more volume with the shape and atoms relaxed, at 0 K", "program": "dft", "known_error": "In our tests of r²SCAN on three strongly magnetic metals, the net moment's fall with pressure was within 12% of the measured one in two of them, but three times too small in YFe₂, and in 29 crystals whose d ln m/d ln V was 1 or more, another meta-GGA found no magnetic order in half, and typically differed by a factor of two in the rest."}, "notes": ["The values leave out spin–orbit coupling.", "The remaining notes are on the crystal's structure and ground state.", "r²SCAN puts the magnetic metals Cr, Fe and Co too low in energy beside many of their compounds, so one that has been made can seem unstable, most of all where that element is among its competing phases."], "caution": "The crystal's structure or ground state is in some doubt; see the notes after the results.", "structure": {"cell": {"a": 8.984}, "sites": [["Sc", "24g", 0, 0.1996, 0.2981], ["Co", "12e", 0.1189, 0, 0.5], ["Sb", "2a", 0, 0, 0]], "relaxed_in": "r²SCAN", "starting_structure": "a calculated one from the Alexandria database"}, "values": {"log_moment_slope_with_log_volume": 6.2, "hydrostatic_bulk_modulus_GPa": 78.8}, "ground_state": {"method": "r²SCAN", "program": "dft", "energy_above_hull_meV_per_atom": 42, "magnetic_order": "ferrimagnetic", "kind_of_order_is_decided_in_this_method": false}, "notes_on_the_results": {"notes": ["With 2% less and more volume (steps of 0.02 in ln V), and the shape and atoms relaxed, in the same magnetic order, the pressure changes by +1.64 and −1.51 GPa, which is a bulk modulus of 78.8 GPa.", "The integral of the spin density's size, which is 0.39 μB per atom, changes by −13.79% when squeezed and by +11.02% when stretched, so d ln m/d ln V is 6.20. The net moment changes by −0.133 and +0.080 μB per formula unit.", "The remaining notes are on the crystal's structure and ground state.", "The magnetic order is undecided, since the lowest states are too close to rank with confidence. DFT often gives a metal weak moments that the real one lacks, so this one's may not be real."]}, "run_times": {"this_property": ["r²SCAN relaxation in a fixed cell, 3 runs (19 atoms, 256 k-points, spin-polarised): from 39 s (2 steps) to 56 s (3 steps) on 16 vCPUs (AMD EPYC), summing to 2.5 min."]}}